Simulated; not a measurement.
{"what": "Modifying a surface, as before an etch: added HBr, on bare anatase TiO₂(101)", "coverage": "2 HBr molecules in the cell, which is 1.7 per nm², or 1/3 for each (1×1) cell of the unreconstructed face", "series": "The coverage changes, through 1, 2, 3, 4, 6 and 9 in the cell.", "method": "Plane-wave PAW DFT in our DFT code, with a smooth cutoff centred on 570 eV, a Γ-centred 2×2 mesh, a dipole correction, and Gaussian smearing of 0.02 eV, extrapolated to zero. Slabs and gases were relaxed in r²SCAN+rVV10. RPBE, rev-vdW-DF2 and HSE06 are single points on the r²SCAN+rVV10 structures and lattice, and of those only rev-vdW-DF2 has dispersion. The cell keeps the untreated lattice, so a modified layer can be strained. Energies have no zero-point, thermal or spin–orbit terms, and none is a barrier. Each slab's energy had a search for lower electronic states, spin-polarised ones included (a lighter one in HSE06). Each gas is the lowest of a few shapes, in each functional's own lowest spin, which needn't be the measured ground state.", "starting_surface": "Ti₄₈O₉₆, over 116.0 Å². The slab was cut from the bulk crystal, with 4 corrugated layers, of which the lowest is held. Its back is bare and relaxed.", "search": "Basin hopping with short anneals, on the learned potentials PET-MAD-XS and PET-MAD-S (1.6), which have no spin, tried 5,712 structures, with the added atoms on the surface, in its bonds and beneath it. The lowest structures with other added elements were also tried here, first on a learned potential. The surface's own atoms could move, but none was added or lost. A structure didn't count if a molecule had come off (but for a hydride that hydrogen bonds hold), if two like added atoms had bonded, if one lay among the held atoms, or if it stood over 6 Å above the starting top. DFT calculated 16 of them and relaxed 12, with PET-MAD-S choosing the optimiser's steps. The lowest in this cell needn't be the real surface's form, nor one that it can reach.", "known_errors": "This surface's values haven't been checked against measurements. On elemental metals, r²SCAN+rVV10 overbound 14 measured adatoms by a mean 12% of their bonds (0.41 eV), and RPBE erred by 5%. Against nine measured enthalpies of reactions among main-group gases, the bare electronic energies were off by a mean 2% (0.16 eV) in r²SCAN+rVV10, 8% in RPBE, 5% in rev-vdW-DF2 and 2% in HSE06. Against four of tungsten's fluorides, which also lack spin–orbit coupling, r²SCAN+rVV10 overbound by a mean 7% (0.9 eV). Removal energies haven't been checked against measurements, and aren't etch rates. They can jump by several eV between coverages, with how well the hole heals. Of about 1,600 whose remaining atoms another calculation also reached, a fifth were over 10% lower with the rest in its lowest known form. RPBE's removal energies can be far below the others'. In one test each on Si, TiN and HfO₂, relaxing the slabs in RPBE at its own volume raised them by 1, 5 and 19% (up to 0.65 eV), which closed under a fifth of that difference. A second search, twice as hard and from another seed, ended over 0.05 eV a cell above or below the first in 3 of 78 plain overlayers, and in 33 of 76 rebuilt layers. Those 33 differed by a median 3% of the mean reaction energy (0.04 eV), and four by over 10%. On the same structures and one k-point, VASP differed from our DFT code by a mean 0.7% in both 173 reaction energies (0.01 eV) and 100 removal energies (0.03 eV).", "lowest_structure_in_r²SCAN+rVV10": "The added atoms lie on the surface, and break none of its back bonds. Still whole: 0 of the 2 HBr.", "reaction_energies_eV (negative is downhill)": [{"reaction": "HBr(g) → HBr(surface, split or whole)", "mean_from_the_starting_surface": {"r²SCAN+rVV10": -1.26, "RPBE": -0.49, "rev-vdW-DF2": -1.04, "HSE06": -0.97}, "methods_on_its_sign": "they agree", "mean_from_1_to_2_in_the_cell": {"r²SCAN+rVV10": -1.38, "RPBE": -0.55, "rev-vdW-DF2": -1.14, "HSE06": -1.1}}], "taking_off_an_atom": {"about": "The energy to take one atom of the surface into the gas, alone or with ligands from within 5 Å. PET-MAD-S ranked up to 12 unlike atoms that have enough within that reach, mostly with only their own and the nearest others, and DFT relaxed what the easiest of those left behind. That had no further search, so each value is an upper bound on its reaction's energy in this cell. A lone atom was taken from a modified site. Bonds and moves are net changes, since a like atom can drop into the hole. Only these products were tried.", "from_this_surface": [{"leaves_as": "H₂O(g)", "its_unpaired_electrons_in_r²SCAN+rVV10": 0, "energy_eV": {"r²SCAN+rVV10": 2.29, "RPBE": 1.21, "rev-vdW-DF2": 1.95, "HSE06": 2.03}, "methods_on_the_sign": "they agree", "bonds_cut": {"Ti–O": 3, "O–H": 2}, "net_bonds_gained_by_the_rest": {"Ti–Br": 2}, "its_ligands": "It had none of its 2 ligands, and took 2 from other atoms.", "atoms_tried": 3, "largest_move_of_the_rest_Å": 2.1, "with_the_rest_in_its_lowest_known_form": {"about": "Another calculation reached a lower structure of the remaining atoms, as the surface with O replaced by 2 Br (1 in the cell). Getting there from this one may take several hops, which weren't calculated.", "energy_eV": {"r²SCAN+rVV10": 1.43, "RPBE": 0.64, "rev-vdW-DF2": 1.19, "HSE06": 1.2}}}]}, "the_modified_layer": {"about": "All in r²SCAN+rVV10, as means over each group. For the surface's own atoms, two numbers are the values before and after the modification. Bonds are judged by distance. A back bond joins two of the starting surface's atoms, other than H and terminal groups, and counts as broken once it's 25% longer or another atom has gone into it. ICOHP (more negative for a stronger covalent bond, and not a bond energy) and the bond order ICOBI come from our DFT code's own, still provisional projection, and compare only between bonds of the same elements. Bader's charges are left out where their basins are in doubt. Löwdin's depend on the projection, and show only trends.", "added_atoms": [{"atoms": "2 Br, bonded to 1 Ti", "height_over_those_Å": 2.35, "Bader_charge_e": -0.56, "Löwdin_charge_e": -0.35, "Br–Ti": {"length_Å": 2.468, "ICOHP_eV": -3.6, "ICOBI": 0.83}}, {"atoms": "2 H, bonded to 1 O", "height_over_those_Å": 0.83, "Bader_charge_e": 0.63, "Löwdin_charge_e": 0.42, "H–O": {"length_Å": 0.97, "ICOHP_eV": -9.14, "ICOBI": 0.75}}], "lowest_and_highest_added_atom_over_the_starting_top_Å": [0.91, 1.73], "mean_distance_to_the_nearest_like_added_atom_Å": {"Br": 5.39, "H": 5.22}, "the_surface's_atoms": [{"atoms": "2 O, bonded to 1 H of the added atoms", "rise_Å": 0.07, "Bader_charge_e": [-1.04, -1.24], "change_of_Löwdin_charge_e": -0.12, "back_bonds_an_atom": {"before": 2.0, "kept": 2.0}, "kept_back_bonds": {"to": "Ti", "length_Å": [1.829, 1.988], "ICOHP_eV": [-5.92, -3.78], "ICOBI": [0.99, 0.535]}}, {"atoms": "2 Ti, bonded to 1 Br of the added atoms", "rise_Å": 0.26, "Bader_charge_e": [2.3, 2.31], "change_of_Löwdin_charge_e": -0.04, "back_bonds_an_atom": {"before": 5.0, "kept": 5.0}, "kept_back_bonds": {"to": "O", "length_Å": [1.912, 1.967], "ICOHP_eV": [-4.78, -4.01], "ICOBI": [0.746, 0.596]}}], "broken_back_bonds_in_the_cell": 0}, "levels_eV": {"about": "The edges are the highest filled and lowest empty levels on the mesh, from the vacuum over the top face. The whole slab's are often states of its untreated back. They are a thin slab's, which may be surface states, and aren't the bulk's ionisation energy or electron affinity.", "edges": {"r²SCAN+rVV10": {"before": {"whole_slab": [-7.74, -5.0]}, "after": {"whole_slab": [-7.54, -5.55]}}, "HSE06": {"before": {"whole_slab": [-8.47, -4.59]}, "after": {"whole_slab": [-8.04, -5.18]}}}, "rise_of_the_vacuum_level_over_the_held_atoms'_potential": {"r²SCAN+rVV10": 0.58, "RPBE": 0.58, "rev-vdW-DF2": 0.5, "HSE06": 0.62}}, "other_structures": {"others_that_r²SCAN+rVV10_relaxed_to_within_0.01_to_0.2_eV_a_cell": 2, "some_with_other_sites_or_bonds (which needn't be the next lowest)": [{"r²SCAN+rVV10_energy_above_this_one_eV_a_cell": 0.55, "added_atoms": "2 Br bonded to 1 Ti; 2 H bonded to 1 O. Broken bonds of the surface's own: 1."}]}, "structure": {"about": "Relaxed in r²SCAN+rVV10, in Cartesian Å, and without its 102 deepest atoms.", "cell": [[11.325, 0.0, 0.0], [0.0, 10.247, 0.0], [0.0, 0.0, 32.0]], "added": ["Br 9.54 0.20 16.53", "Br 11.22 5.32 16.53", "H 9.88 3.15 15.71", "H 10.88 8.27 15.71"], "others": ["O 9.51 2.82 14.87", "O 11.25 7.95 14.87", "O 5.66 2.68 14.80", "O 3.77 7.80 14.80", "O 1.87 2.71 14.77", "O 7.56 7.83 14.77", "Ti 9.43 0.94 14.18", "Ti 11.33 6.07 14.18", "O 3.77 0.55 14.17", "O 5.66 5.68 14.17", "O 7.51 0.59 14.09", "O 1.92 5.71 14.09", "O 0.04 0.61 14.02", "O 9.39 5.74 14.02", "Ti 3.79 6.20 13.93", "Ti 5.64 1.08 13.93", "Ti 1.91 1.10 13.92", "Ti 7.52 6.23 13.92", "Ti 3.77 8.97 13.39", "Ti 5.66 3.84 13.39", "O 1.90 9.36 13.38", "O 7.54 4.23 13.38", "O 3.78 4.24 13.37", "O 5.65 9.36 13.37", "O 9.43 9.44 13.37", "O 0.00 4.32 13.37", "Ti 1.91 3.87 13.35", "Ti 7.52 9.00 13.35", "Ti 0.03 9.05 13.24", "Ti 9.41 3.92 13.24", "O 9.40 2.07 12.55", "O 0.03 7.20 12.55", "O 5.61 2.02 12.43", "O 3.82 7.14 12.43", "O 7.48 7.15 12.41", "O 1.96 2.03 12.41", "O 11.32 9.39 11.36", "O 9.44 4.27 11.36", "O 5.66 4.25 11.34", "O 3.77 9.37 11.34", "O 1.89 4.24 11.33", "O 7.55 9.37 11.33"]}, "run_times": ["r²SCAN+rVV10 relaxation of the starting surface in our DFT code, with other functionals' single points (144 atoms): 764 s on 16 vCPUs (AMD EPYC).", "r²SCAN+rVV10 relaxations of a gas in our DFT code, with other functionals' single points, 2 runs (2 to 3 atoms): 320 to 800 s each on 8 vCPUs (AMD EPYC).", "relaxations with the treatment undone, on the learned potential PET-MAD-S (1.6): 70 s on 16 vCPUs (AMD EPYC 9755).", "HSE06 single points in our DFT code, from r²SCAN+rVV10's states (144 atoms): 64 s on one H100.", "basin hopping on the learned potentials PET-MAD-XS and PET-MAD-S (1.6), 2 runs (148 atoms): 1,410 to 1,665 s each on 16 vCPUs (AMD EPYC).", "r²SCAN+rVV10 relaxations of a coverage's candidates in our DFT code, with other functionals' single points (148 atoms): 3,844 s on 16 vCPUs (AMD EPYC).", "relaxations with a learned potential, and not DFT (148 atoms): 2 s on one shared H100.", "r²SCAN+rVV10 relaxations of the surfaces that products leave behind, in our DFT code, with other functionals' single points (145 atoms): 824 s on 16 vCPUs (AMD EPYC).", "HSE06 single points in our DFT code, from r²SCAN+rVV10's states (148 atoms): 94 s on one H200."]}